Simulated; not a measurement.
{"formula": "BaZr4(PO4)6", "space_group": "R-3", "property": "Seebeck coefficient against doping and temperature", "of": {"carriers": "holes"}, "method": {"name": "Boltzmann equation at a constant relaxation time, on r²SCAN's bands with spin–orbit coupling", "program": "The DFT code and BoltzTraP2 26.3.1", "known_error": "In our only tests with gaps over 1 eV in r²SCAN, on three oxides and TiCoSb, whose gaps reach 2.2 eV, it fell short of all 14 measured coefficients, typically by a third. Our checks add no k-points between the lines that a note describes, so a value can occasionally be off by several times what they show, above all where many bands cross near an edge, as in a supercell."}, "notes": ["Each mass is that of one parabolic band with as many holes and the same conductivity or Seebeck coefficient.", "The values without an axis are for grains of all orientations side by side.", "While one sign of carrier conducts, the coefficient depends on how the relaxation time changes with energy, and not on its length. The second set of values has scattering in proportion to the density of states, which in doped crystals missed measurements by more, nearly always falling short, and sometimes had the wrong sign.", "Doping only moves the Fermi level in the static crystal's bands, which is crude at 10²¹ per cm³. Phonon drag and polarons are left out, and whether the crystal can be so doped or so heated isn't calculated.", "The remaining notes are on the crystal's structure and ground state.", "The gap in r²SCAN is typically 20 to 30% too narrow, by our tests."], "caution": "Some of these results are doubtful; see the notes after them.", "values": {"net_doping_per_cm3": [1e+18, 1e+19, 1e+20, 1e+21], "seebeck_coefficient_microvolt_per_K": {"300 K": [785, 587, 388, 190], "600 K": [838, 640, 442, 243], "900 K": [874, 676, 478, 280]}, "seebeck_coefficient_with_scattering_by_density_of_states_microvolt_per_K": {"300 K": [804, 606, 408, 214], "600 K": [857, 659, 460, 262], "900 K": [886, 687, 489, 290]}, "seebeck_coefficient_by_axis_microvolt_per_K": {"a": {"300 K": [784, 586, 387, 189], "600 K": [843, 644, 446, 248], "900 K": [881, 683, 484, 287]}, "c": {"300 K": [787, 588, 390, 191], "600 K": [832, 634, 435, 236], "900 K": [864, 665, 467, 268]}}, "conductivity_over_relaxation_time_1e18_per_ohm_m_s": {"300 K": [0.0014, 0.014, 0.14, 1.3], "600 K": [0.00096, 0.0095, 0.095, 0.9], "900 K": [0.00079, 0.0079, 0.078, 0.76]}, "conductivity_over_relaxation_time_by_axis_1e18_per_ohm_m_s": {"a": {"300 K": [0.0012, 0.012, 0.12, 1.1], "600 K": [0.00086, 0.0086, 0.085, 0.81], "900 K": [0.00072, 0.0072, 0.072, 0.7]}, "c": {"300 K": [0.0017, 0.017, 0.17, 1.5], "600 K": [0.0012, 0.011, 0.11, 1.1], "900 K": [0.00091, 0.0091, 0.09, 0.87]}}, "fermi_level_below_the_valence_band_top_eV": {"300 K": [-0.2, -0.14, -0.08, -0.01], "600 K": [-0.43, -0.31, -0.19, -0.07], "900 K": [-0.67, -0.5, -0.32, -0.13]}, "conductivity_mass_in_electron_masses": {"300 K": [20, 20, 20, 23], "600 K": [30, 30, 30, 31], "900 K": [36, 36, 36, 37]}, "seebeck_mass_in_electron_masses": {"300 K": [9.6, 9.6, 9.5, 8.8], "600 K": [7.2, 7.2, 7.2, 6.9], "900 K": [6.4, 6.4, 6.4, 6.2]}, "highest_power_factor_over_relaxation_time_1e10_W_per_m_K2_s": {"300 K": 4.5, "600 K": 5.3, "900 K": 5.9}, "doping_at_that_power_factor_per_cm3": {"300 K": 1e+21, "600 K": 1e+21, "900 K": 1e+21}, "seebeck_coefficient_at_that_power_factor_microvolt_per_K": {"300 K": 190, "600 K": 243, "900 K": 280}, "gap_of_these_bands_eV": 5.24}, "structure": {"cell": {"a": 8.673, "c": 24.121}, "sites": [["Ba", "3a", 0, 0, 0], ["Zr", "6c", 0, 0, 0.1509], ["Zr", "6c", 0, 0, 0.3522], ["P", "18f", 0.0049, 0.2885, 0.7483], ["O", "18f", -0.0201, 0.1818, 0.8013], ["O", "18f", -0.0047, 0.8129, 0.9073], ["O", "18f", 0.0733, 0.223, 0.7002], ["O", "18f", 0.0573, 0.2194, 0.3989]], "relaxed_in": "r²SCAN", "starting_structure": "a measured one from the Crystallography Open Database"}, "ground_state": {"method": "r²SCAN", "program": "dft", "energy_above_hull_meV_per_atom": 0, "magnetic_order": "none"}, "notes_on_the_results": {"notes": ["The holes are so heavy that they may hop rather than move in bands, which the calculation assumes.", "The bands have a gap of 5.24 eV, against a gap of 5.24 eV without spin–orbit coupling.", "Within 0.3 eV of their top, the valence bands have maxima at the zone-boundary point k = (0, 0.5, 1) (one valley), at Γ (one valley, 0.02 eV lower), at Γ (one valley, 0.04 eV lower), at the zone-boundary point k = (0, 0, 1.5) (one valley, 0.14 eV lower) and further off at other points. Here k is in the reciprocal axes of the conventional cell. Valleys with a barrier of under 15 meV between them count as one. Where two bands cross, the interpolation can make the crossing look like a valley.", "The sums count the calculated bands' states within 1.2 eV of the band edges, with BoltzTraP2's limit on the Fermi function's argument (fd._FD_XMAX) set to 60. For the second set, our script finds the mean squared velocity at each energy in bins of 0.005 meV, on up to eight randomly shifted k-meshes.", "BoltzTraP2 interpolated the bands from 169 k-points that symmetry leaves distinct, and misses further points near the edges by about 1 meV. The crystal's lattice planes lie up to 8.0 Å apart, so each k-point near a band edge was put on a line of 16 across the zone, at right angles to those planes. As a check, the sums were repeated with lines of half as many, and with a Fourier series that is smoother from one line to the next, each time with other random shifts. That changes the given tables of Seebeck coefficients and conductivities by 3% or less, with a coefficient's size taken as at least 86 μV/K and at most 500.", "The highest power factor is sought among the dopings of 10¹⁷ to 10²¹ per cm³ that give the coefficient the carriers' own sign, and leave the Fermi level within 0.5 eV of the gap. At 300, 600 and 900 K it is still rising at one of those limits."]}, "run_times": {"this_property": ["r²SCAN+SOC single point with band energies, 2 runs (35 atoms, 25 k-points): 31 s (bands at 18 k-points) and 46 s (bands at 35 k-points) on 16 vCPUs (AMD EPYC).", "r²SCAN+SOC single point with band energies (35 atoms, 25 k-points, bands at 154 k-points): 3.0 min on 16 vCPUs (Intel Xeon).", "BoltzTraP2, band interpolation and Boltzmann transport, 3 runs (35 atoms, 30 bands): from 26 s (169 irreducible k-points) to 28 s (85 irreducible k-points) on 4 vCPUs (AMD EPYC), summing to 80 s.", "BoltzTraP2, band interpolation and search for valleys (35 atoms, 30 bands, 21 irreducible k-points): 2 s on 4 vCPUs (AMD EPYC).", "Together these used 75 vCPU-minutes."]}}